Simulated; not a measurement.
{"subject": "Diffusion of one Fe adatom on Ag(111)", "series": ["Adatoms on Ag(111), in which the adatom changes", "Fe adatoms on metals' close-packed faces, in which the substrate's metal changes"], "substrate": "The cell has Ag₆₄ and one adatom, in 11.53 × 11.53 Å at 60°, and is 22.6 Å high. It was cut from the fcc crystal (a = 4.077 Å in r²SCAN+rVV10), with close-packed rows along x, and its lowest 32 atoms are held. The clean slab was relaxed in each semilocal method, also from one random shake, which found nothing lower by over 0.02 eV. No other reconstruction was tried, whatever the real face does.", "method": {"r²SCAN+rVV10": "Plane-wave PAW in the DFT code, with a cutoff of 510 eV (the middle of a smooth one), 3 × 3 k-points centred on Γ, Gaussian smearing of 0.15 eV extrapolated to zero, and a dipole correction. Spin is collinear, with a free moment. Each site and saddle is converged to 0.03 eV/Å on DFT's own forces, and each saddle's DFT curvature along its path is negative or nearly zero, unless a doubt says otherwise. Forces had an SCF tolerance of 1e-6 eV an atom, which is looser than the default. Each energy had the default, and the program's search for lower electronic states.", "PBEsol": "Converged in the same way at its own lattice constant (-0.6%), with a cutoff of 420 eV. Its points began at r²SCAN+rVV10's, and it had no search of its own for other sites or paths.", "RPBE": "Converged in the same way at its own lattice constant (+3.3%), with a cutoff of 420 eV. Its points began at r²SCAN+rVV10's, and it had no search of its own for other sites or paths.", "search": "The learned potential PET-OMat-S v1.0.0, corrected to this case's 9 r²SCAN+rVV10 points, proposed the structures. From 6 unlike places it found 2 sites and traced 1 path between sites, and 4 exchanges with one surface atom, of which DFT followed the lowest if it came within about 0.6 eV of the hops. Every energy here is DFT's, but which sites a saddle joins, and the stability of each point in other directions, rest on that corrected potential. An exchange that DFT didn't follow can still end far below the adatom's lowest site.", "left_out": "The energies have no zero-point or thermal part, and no spin–orbit coupling. The cell is neutral, and the surface has no defects but those named."}, "known_errors": ["Against 87 measured barriers on flat faces, mostly of metals, r²SCAN+rVV10's median error is 26% (0.08 eV), more often too high than too low, which misses our mark of 20%. Between cases that share an adatom or a substrate and differ by over 0.1 eV, it has the right order in 169 of 186 pairs, with a mean error of 47% of the mean difference. The measurements have errors too, and those of different laboratories sometimes differ severalfold. On the 67 that all three have, the median errors are 25% in r²SCAN+rVV10, 26% in PBEsol and 19% in RPBE.", "Against 26 measured adsorption energies of metal atoms, nearly all on metals, r²SCAN+rVV10's median error is 26% (0.53 eV; always guessing the measured median gives 15%), and it binds too strongly in 21. That misses our mark of 10%.", "A harder search from other starts, begun on another potential, was made for 24 random cases of this sort. It changed none of 31 barriers by over 0.03 eV, and 2 more had a value in only one of the searches. Rearranged structures are only met by chance, and it met one over 0.1 eV below the usual search's lowest in 1 of those cases. In one its lowest site was 1.6 eV (20%) higher.", "In 15 random cases on flat metals, two more layers with a finer k-mesh and more vacuum changed barriers by a mean of 0.01 eV (2% of their mean size) and at most 0.03 eV, and adsorption energies by a mean of 0.04 eV (1% or less of their mean size) and at most 0.14 eV. In 1 case the larger cell gave no barrier. In one more the two cells' lowest sites were unlike structures, 2.8 eV apart.", "In 11 random cases on flat metals, a wider cell changed barriers by a mean of 0.01 eV (3% of their mean size) and at most 0.07 eV, and adsorption energies by a mean of 0.04 eV (1% of their mean size) and at most 0.11 eV. In one more the two cells' lowest sites were unlike structures, 1.1 eV apart."], "meanings": "An adsorption energy is from the clean slab and the free atom, and is negative where the atom binds. A barrier for hopping is the highest saddle on the lowest route that was found from the adatom's lowest site to a copy of it, less that site's energy. A structure counts as rearranged, and not as a site, if an atom of the slab has left its place, or if the adatom lies over 2 Å below where it would touch the slab from above (by covalent radii).", "energies_eV": {"barrier for hopping, in the easiest direction": {"r²SCAN+rVV10": 0.085, "PBEsol": 0.082, "RPBE": 0.072}, "adsorption energy": {"r²SCAN+rVV10": -2.423, "PBEsol": -2.692, "RPBE": -1.798}}, "agreement_between_methods": ["The barrier for hopping spans 0.013 eV among these 3 methods, or 16% of their mean size.", "The adsorption energy spans 0.894 eV among these 3 methods, or 39% of their mean size.", "They agree on the sign of each energy that more than one of them gives."], "rates_per_second": {"about": "At 25, 100, 250 and 400 °C, for crossing one copy of that saddle from the site that its barrier counts from, by transition-state theory with no tunnelling or recrossing. Every method takes r²SCAN+rVV10's prefactors, which treat the adatom alone, on a held slab, as a quantum harmonic oscillator. The prefactors haven't been checked against measurements, and an error of 0.1 eV in a barrier changes a rate 49-fold at 25 °C and 5.6-fold at 400 °C.", "hopping, in the easiest direction": {"prefactor": "2.1e12, 2.1e12, 2.1e12, 2.1e12 (from vibrations of 2.9, 2.9 and 5.2 THz at the site, and 3.8 and 5.3 THz across the saddle)", "note": "The barrier is under 3 kT from 25 °C in RPBE, and from 100 °C in r²SCAN+rVV10 and PBEsol. The motion is then no longer by separate hops, and the rate is only a scale.", "r²SCAN+rVV10": "7.8e10, 1.5e11, 3.2e11, 4.9e11", "PBEsol": "8.8e10, 1.7e11, 3.5e11, 5.2e11", "RPBE": "1.3e11, 2.3e11, 4.3e11, 6.2e11", "fastest_over_slowest": "1.7, 1.5, 1.3, 1.3"}}, "routes_in_r²SCAN+rVV10": {"barrier for hopping, in the easiest direction": "Routes of this height span the whole plane. On the corrected potential one of them has 2 moves, of 1.7 and 1.7 Å, and advances by (-2.9, 0.0) Å."}, "sites_and_saddles_in_r²SCAN+rVV10": {"lowest site": {"place": "an fcc hollow (above no atom of the second layer)", "nearest_neighbours_A": "3 Ag at 2.59", "height_over_the_clean_slab's_outermost_atom_A": 1.92, "most_displaced_atom_of_the_slab": "Ag, by 0.06 Å", "adatom's_Bader_charge_e": 0.36, "adatom's_Hirshfeld_moment_muB": 3.43, "cell's_moment_muB": 3.18, "change_in_the_work_function_eV": -0.43, "atoms_around_the_adatom_A": "Fe 0.00 0.00 0.00; Ag -1.49 -0.86 -1.94; Ag 1.49 -0.86 -1.94; Ag 0.00 1.72 -1.94; Ag 2.88 1.66 -1.91; Ag 0.00 -3.32 -1.91; Ag -2.88 1.66 -1.91"}, "saddle of the hop": {"energy_over_the_lowest_site_eV": 0.085, "place": "a bridge", "nearest_neighbours_A": "2 Ag at 2.53, 1 Ag at 2.98, 1 Ag at 3.03", "height_over_the_clean_slab's_outermost_atom_A": 1.89, "most_displaced_atom_of_the_slab": "Ag, by 0.15 Å", "adatom's_Bader_charge_e": 0.35, "adatom's_Hirshfeld_moment_muB": 3.4, "cell's_moment_muB": 3.19, "change_in_the_work_function_eV": -0.42, "adatom's_rough_share_of_the_motion_along_the_path": 0.95, "atoms_around_the_adatom_A": "Fe 0.00 0.00 0.00; Ag -1.56 0.02 -1.99; Ag 1.56 0.02 -1.99; Ag 0.00 -2.39 -1.78; Ag 0.00 2.44 -1.79; Ag -2.90 -2.48 -1.89; Ag 2.90 -2.48 -1.89; Ag 2.90 2.54 -1.89; Ag -2.90 2.54 -1.89"}, "other site 1": {"energy_over_the_lowest_site_eV": 0.014, "place": "an hcp hollow (above an atom of the second layer)", "nearest_neighbours_A": "3 Ag at 2.60", "height_over_the_clean_slab's_outermost_atom_A": 1.93, "most_displaced_atom_of_the_slab": "Ag, by 0.05 Å", "adatom's_Bader_charge_e": 0.36, "adatom's_Hirshfeld_moment_muB": 3.43, "cell's_moment_muB": 3.18, "change_in_the_work_function_eV": -0.43, "atoms_around_the_adatom_A": "Fe 0.00 0.00 0.00; Ag -1.48 0.86 -1.95; Ag 1.48 0.86 -1.95; Ag 0.00 -1.72 -1.95; Ag 0.00 3.32 -1.92; Ag 2.88 -1.66 -1.92; Ag -2.88 -1.66 -1.92"}}, "clean_surface": {"work_function_eV": {"r²SCAN+rVV10": 4.53, "PBEsol": 4.61, "RPBE": 4.25}, "top_layer's_d_band_centre_from_the_Fermi_level_eV": {"r²SCAN+rVV10": {"Ag": -4.45}}}, "free_atom": {"moment_muB": {"r²SCAN+rVV10": 4.0, "PBEsol": 4.0, "RPBE": 4.0}}, "run_times": ["r²SCAN+rVV10 relaxation of a bulk metal in the DFT code (1 atoms): 8 s on 8 vCPUs (AMD EPYC).", "r²SCAN+rVV10 relaxation of a clean slab (64 atoms): 305 s on 16 vCPUs (AMD EPYC).", "search for sites and paths on the learned potential PET-OMat-S v1.0.0 (65 atoms): 88 s on 8 vCPUs (AMD EPYC).", "r²SCAN+rVV10 single points that steer the search in the DFT code, 3 runs (65 atoms): 188 to 283 s each on 16 vCPUs (AMD EPYC).", "search for sites and paths on the learned potential PET-OMat-S v1.0.0, corrected to the DFT points so far, 5 runs (65 atoms): 94 to 174 s each on 8 vCPUs (AMD EPYC, Intel Xeon).", "r²SCAN+rVV10 points that settle a minimum, and its search for lower states, in the DFT code, 2 runs (65 atoms): 351 to 406 s each on 16 vCPUs (AMD EPYC).", "r²SCAN+rVV10 points that settle a saddle, and its search for lower states, in the DFT code (65 atoms): 812 s on 16 vCPUs (AMD EPYC).", "r²SCAN+rVV10 single point of a clean slab, with the search for lower states, in the DFT code (64 atoms): 326 s on 16 vCPUs (AMD EPYC).", "r²SCAN+rVV10 states of a free atom in the DFT code (1 atoms): 74 s on 8 vCPUs (AMD EPYC).", "r²SCAN+rVV10 single points for the adatom's vibrations in the DFT code, 2 runs (65 atoms): 789 to 796 s each on 16 vCPUs (AMD EPYC).", "PBEsol relaxation of a bulk metal in the DFT code (1 atoms): 8 s on 8 vCPUs (AMD EPYC).", "PBEsol relaxation of a clean slab, 2 runs (64 atoms): 17 to 150 s each on 16 vCPUs (AMD EPYC).", "PBEsol single point of a clean slab, with the search for lower states, in the DFT code (64 atoms): 175 s on 16 vCPUs (AMD EPYC).", "PBEsol states of a free atom in the DFT code (1 atoms): 20 s on 8 vCPUs (AMD EPYC).", "PBEsol points that settle a minimum, and its search for lower states, in the DFT code, 2 runs (65 atoms): 181 to 190 s each on 16 vCPUs (AMD EPYC).", "PBEsol points that settle a saddle, and its search for lower states, in the DFT code (65 atoms): 269 s on 16 vCPUs (AMD EPYC).", "RPBE relaxation of a bulk metal in the DFT code (1 atoms): 8 s on 8 vCPUs (AMD EPYC).", "RPBE relaxation of a clean slab, 2 runs (64 atoms): 17 to 169 s each on 16 vCPUs (AMD EPYC).", "RPBE single point of a clean slab, with the search for lower states, in the DFT code (64 atoms): 179 s on 16 vCPUs (AMD EPYC).", "RPBE states of a free atom in the DFT code (1 atoms): 76 s on 8 vCPUs (AMD EPYC).", "RPBE points that settle a minimum, and its search for lower states, in the DFT code, 2 runs (65 atoms): 205 to 230 s each on 16 vCPUs (AMD EPYC).", "RPBE points that settle a saddle, and its search for lower states, in the DFT code (65 atoms): 328 s on 16 vCPUs (AMD EPYC)."]}